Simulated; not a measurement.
{"formula": "KPaPd2Sb2", "space_group": "P-3m1", "property": "Bader charges", "method": {"name": "r²SCAN+rVV10, with Bader's analysis of the density", "program": "our DFT code", "known_error": "In our tests on over 100 crystals, our DFT code's and VASP's mean charges of an element differed by 0.01 e in the median, and by about 0.3 e at most, in perchlorates, where our DFT code's match a calculation with all the electrons."}, "notes": ["A Bader charge is not an oxidation state: in a salt it's usually smaller, and in an alloy it also counts how the atoms share the space.", "Our own script averages the atoms' charges, and gives any maximum of the density on a bond between two like atoms of a non-metal or metalloid to those atoms.", "The values leave out spin–orbit coupling.", "The remaining notes are on the crystal's structure and ground state.", "Few compounds of Pa have been made, so a missing competing phase is likelier than usual.", "The ground state's two gaps alone don't show whether spin–orbit coupling has inverted the bands.", "Without spin–orbit coupling, a narrow gap in r²SCAN+rVV10 of a compound of Sb, Te, Hg or Tl can be too wide as well as too narrow."], "values": {"mean_charges_e": {"K": 0.77, "Pa": 1.8, "Pd": -0.77, "Sb": -0.51}, "mean_basin_volumes_Å3": {"K": 22.1, "Pa": 21.1, "Pd": 23.8, "Sb": 32.9}}, "structure": {"cell": {"a": 4.534, "c": 8.797}, "sites": [["K", "1a", 0, 0, 0], ["Pa", "1b", 0, 0, 0.5], ["Pd", "2d", "1/3", "2/3", 0.3229], ["Sb", "2d", "1/3", "2/3", 0.7221]], "relaxed_in": "r²SCAN+rVV10", "starting_structure": "a calculated one from the Alexandria database"}, "ground_state": {"method": "r²SCAN+rVV10", "program": "our DFT code", "energy_above_hull_meV_per_atom": 14, "magnetic_order": "none"}, "run_times": {"this_property": ["Our DFT code, r²SCAN+rVV10 single point with Bader charges (6 atoms, 726 k-points): 55 s on 4 vCPUs (Intel Xeon)."]}}